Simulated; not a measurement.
{"material": "amorphous Ni₅₁Ta₂₄Zr₁₄P₁₁", "nominal_atomic_percent": {"Ni": 51.0, "P": 11.0, "Ta": 24.0, "Zr": 14.0}, "how_its_cells_were_made": "The learned potential PET-MAD-S 1.6 cooled 6 melts of about 100 atoms (starting temperature 2300 to 2700 K) at 26 to 30 K/ps, with its pressure corrected to DFT's, to 45% of their starting temperature, and then to 300 K in a few ps. VASP, in r²SCAN at one k-point, without spin, then relaxed each glass's atoms and volume at 0 K. So fast a quench leaves more disorder than a real glass has, and the composition may really crystallise or unmix.", "cell": "Number 4 of 6. One cell's values scatter about the glass's.", "atoms_in_the_cell": {"Ni": 52, "P": 11, "Ta": 25, "Zr": 14}, "structure": {"method": "A learned potential's quench, relaxed in r²SCAN by VASP.", "cubic_cell_side_angstrom": 11.293, "positions_angstrom": {"Ni": [[3.57, 10.08, 10.89], [5.03, 6.72, 8.73], [5.64, 3.81, 2.89], [6.21, 9.03, 3.93], [10.08, 7.45, 4.99], [2.47, 0.18, 1.27], [2.39, 9.2, 6.62], [9.09, 10.71, 0.98], [1.2, 2.72, 1.04], [5.5, 1.43, 2.4], [7.52, 0.3, 9.02], [2.82, 3.22, 8.78], [4.45, 4.95, 10.25], [9.43, 4.59, 8.74], [3.28, 0.65, 3.48], [7.77, 2.32, 1.78], [0.01, 2.08, 5.21], [7.38, 11.23, 2.8], [5.02, 7.92, 1.87], [2.81, 10.75, 8.59], [4.13, 5.55, 6.16], [4.45, 1.0, 0.27], [1.27, 9.6, 4.4], [1.17, 1.73, 7.8], [7.0, 5.09, 9.2], [1.75, 3.02, 3.88], [2.94, 8.24, 8.78], [8.22, 5.81, 5.09], [6.53, 5.94, 6.91], [7.07, 2.66, 9.23], [3.15, 7.05, 3.05], [10.71, 3.32, 7.16], [0.18, 10.66, 0.84], [7.46, 7.99, 5.89], [2.0, 4.98, 11.26], [6.8, 2.19, 4.26], [6.1, 4.31, 5.26], [10.75, 3.31, 2.75], [10.06, 8.51, 0.26], [0.59, 7.25, 3.39], [0.94, 7.21, 1.03], [3.66, 9.44, 4.24], [8.39, 3.95, 3.63], [4.14, 5.25, 1.54], [0.31, 5.47, 7.53], [8.8, 6.69, 10.32], [3.33, 3.06, 11.0], [4.41, 11.04, 6.88], [6.0, 1.73, 6.86], [8.96, 9.7, 7.73], [10.39, 8.45, 9.14], [3.54, 4.77, 3.99]], "P": [[7.36, 4.63, 1.79], [8.25, 7.77, 3.81], [0.84, 7.59, 8.09], [7.74, 1.03, 5.77], [11.02, 4.33, 0.72], [10.87, 11.09, 4.8], [5.74, 9.1, 0.04], [9.22, 2.09, 9.49], [0.67, 10.85, 8.24], [6.81, 7.87, 8.09], [3.61, 1.88, 7.27]], "Ta": [[4.99, 1.16, 9.23], [5.06, 9.52, 9.0], [11.19, 6.28, 10.26], [5.53, 11.27, 4.63], [3.49, 2.77, 2.08], [0.75, 0.92, 2.83], [10.04, 10.98, 9.94], [4.29, 2.57, 4.94], [1.56, 5.16, 2.48], [8.68, 4.08, 11.06], [5.8, 3.23, 0.14], [9.27, 1.42, 3.72], [0.33, 3.55, 9.59], [6.8, 10.29, 7.03], [1.17, 9.26, 10.42], [5.15, 4.0, 7.85], [11.01, 9.2, 6.49], [7.57, 8.88, 1.7], [4.76, 10.39, 1.98], [10.1, 1.75, 0.64], [2.09, 9.15, 2.12], [6.95, 0.4, 0.21], [8.52, 10.07, 4.93], [1.98, 3.71, 6.33], [7.97, 9.06, 10.05]], "Zr": [[9.94, 0.81, 7.1], [2.64, 5.72, 8.54], [8.12, 3.58, 6.62], [1.82, 6.88, 5.48], [3.36, 7.27, 11.28], [10.66, 4.78, 4.93], [4.76, 8.07, 6.27], [10.4, 9.33, 2.84], [1.78, 1.03, 10.34], [5.91, 6.29, 3.6], [9.17, 6.75, 7.55], [6.4, 6.41, 0.04], [2.07, 0.33, 5.76], [9.53, 6.17, 2.02]]}}, "density": {"method": "The volume that VASP's r²SCAN gave after the learned potential's quench.", "known_error": "Against 31 measured amorphous metals it was 3% high on average, and its root-mean-square error in a change was 9%.", "g_per_cm3": 10.6}, "resistivity": {"method": "Calculated by the Kubo–Greenwood formula, in r²SCAN without spin, by our plane-wave PAW DFT code, at 500 eV on a shifted 3×3×3 mesh. The formula's delta function is broadened to a half-width of 0.1 eV at 1/e of its height. The conductivity is averaged over the axes. The structure is VASP's relaxed one, with no thermal motion, so the temperature enters only by the Fermi function. Spin–orbit coupling, localisation beyond the cell, and a real sample's impurities, voids and surfaces are left out.", "known_error": "It narrowly missed our bar on 93 measured amorphous metals with under 40% of Mn, Fe and Co. It was about 10% low on average, and the root-mean-square error of the logarithm was 26% (32% among films), against 53% for one constant. By a split made afterwards, the 71 that are based on transition metals give 21% against 28%, with 83% of clearly different pairs in the right order, where our bar is 85%. All ten that measure over 300 µΩ cm came out at 0.4 to 0.7 of that. Only one of the 93 held nitrogen, and none was a boride or phosphide of an early transition metal.", "cautions": ["Some of these results are doubtful; see the notes after them."], "at_300_k_microohm_cm": 190.0, "at_other_broadenings_microohm_cm": {"0.05 eV": 182.0, "0.2 eV": 188.0, "0.4 eV": 181.0}, "notes_on_the_results": {"cautions": ["In this cell, the program found no broadening at which the conductivity is level at 300 K.", "Among the checked alloys that were calculated at 100 to 200 µΩ cm, one constant did as well as this method (22%), so a small difference from another such alloy may not be real."]}}, "density_of_states": {"method": "Our sums over the same levels, in r²SCAN without spin, by our plane-wave PAW DFT code, each broadened by exp(−x²/s²) with s = 0.15 eV, and counting both spins.", "known_error": "It wasn't checked against measurements. A measured Sommerfeld coefficient is larger than the bare one, by the electrons' coupling to vibrations and spins.", "at_the_fermi_level_per_ev_and_atom": 0.69}, "run_times": ["r²SCAN ground state and Kubo–Greenwood sums in our DFT code (102 atoms): 308 s on 16 vCPUs (AMD EPYC)."]}